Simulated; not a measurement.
{"material": "amorphous SiO₂/largely crystalline HfO₂ with an oxide layer of 50% Ba and 50% Sc", "family": "dipole layers between amorphous silica and largely crystalline hafnia", "design": {"dopant": "Sc", "codopant": "Ba", "share": 50}, "added_cations_1e14_per_cm2": {"Ba": 3.63, "Sc": 3.63}, "method": "Learned potentials made this structure. NEP89 quenched the two films, and PET-MAD relaxed them, and then, with every mass set to 25 u, melted the middle of the stack at 5000 K, held it at 3200 K for 4.5 ps, cooled it to 1400 K in 9 ps and then to 100 K, and relaxed it. r²SCAN at 500 eV (PAW, Γ point, dipole correction) then relaxed it for up to 12 steps, towards 0.12 eV/Å. Atoms tagged 0 stayed where the potentials put them, and those tagged 2 moved as one body. The undoped stacks' and crystalline oxides' values were calculated beforehand in the DFT code, with the same PAW files. A threshold shift is the vacuum step of a blank, which is the same stack with a layer of HfO₂, less this stack's.", "check_against_measurements": "This method missed its check: for six elements, differences between mean shifts were 0.32 V off, where 0.25 was allowed and predicting no change gives 0.44. That supports a large change's direction, and not its size. The other quantities are unchecked. No measured shift was compared for Ba. Measured with Sc alone, in other stacks: −0.05 V for a whole film of its oxide, with fixed charge taken out (Adachi et al., ECS Transactions 11(4), 157, 2007).", "limits": "There is no silicon channel, gate metal or fixed charge, and the layer was put at the interface by hand. The potentials have no explicit long-range electrostatics. PET-MAD's energies favour large dipoles more than r²SCAN's do, so it probably exaggerates differences between layers. The slab's free faces can set its gap. The melt's height is fixed by an assumed volume for each oxide, which the added thickness mostly repeats.", "note": "This is one small glass. Its step scatters from glass to glass by 0.6 to 1.2 V, depending on the layer, so only the mean of many is a prediction. A state's shares are as the DFT code divides it among the atoms, and another division would give other shares.", "zero_of_the_shifts": "The blank only adds HfO₂ to HfO₂, which should shift nothing, yet its vacuum step lies 0.26 ± 0.05 V from that of the stack with no layer, for an unknown cause. So the zero of these shifts is unsure by about that much, and those from the blank were mostly more negative than the measured ones.", "threshold_shift_of_all_cells_V": {"mean": -0.88, "standard_error": 0.081, "cells": 128, "mean_from_the_stack_with_no_layer": -0.615}, "r2SCAN": {"vacuum_step_hafnia_less_silica_eV": -0.261, "slab_gap_eV": 3.981, "highest_filled_state_shares": {"Si": 0.0, "O": 0.95, "Hf": 0.04, "Ba": 0.0, "Sc": 0.0}, "lowest_empty_state_shares": {"Si": 0.03, "O": 0.54, "Hf": 0.09, "Ba": 0.21, "Sc": 0.13}, "threshold_shift_V": -1.282, "largest_force_left_eV_per_angstrom": 0.102, "dopants": {"Ba": {"effective_coordination_number": 5.38, "oxygen_bond_angstrom": 2.756, "share_of_its_oxygens_on_Si": 0.45, "share_of_its_oxygens_on_Hf": 0.5}, "Sc": {"effective_coordination_number": 4.54, "oxygen_bond_angstrom": 2.062, "share_of_its_oxygens_on_Si": 0.31, "share_of_its_oxygens_on_Hf": 0.62}}, "Si_O_Si_bridges": 45, "oxygens_on_one_Si": 6, "O_O_bonds": 0}, "structure_from_the_learned_potentials": {"cell_angstrom": [10.5, 10.5, 29.0], "elements": "Si O Si Si Si O O O O Si O O Si O O O O O Si O O Si O O Si Si O Si O Si O O O O Si O O Si O Si O O O Si Si O Si Si Si O Si O O O Si O O O O O O O O Si O O O O O Si O O Hf O Hf O O O O O O Hf O O O Hf Hf O Hf O O Hf Hf Hf O O Hf O Hf O O Hf Hf Hf O Hf O O O Hf O O Hf Hf Hf O O O O O O Hf O O Hf O O O O O O O O O O Hf O O Hf Hf O O O O Ba O O O Sc Ba Ba Sc O O Ba O O O O Sc O Sc", "tags": "000010011100010000011100110110011101101110000110110000111001101111001000221212122212212122222111211121122122221122122121122111222221111112111111111111111111111111", "positions_angstrom": [[8.664, 9.329, 6.226], [10.185, 8.838, 6.165], [7.684, 6.596, 6.079], [7.259, 2.282, 8.505], [8.811, 8.911, 11.111], [2.057, 10.131, 6.147], [5.978, 1.662, 7.712], [2.632, 5.608, 11.326], [6.333, 5.243, 16.339], [2.762, 2.356, 9.097], [9.453, 3.037, 5.232], [3.985, 9.291, 7.622], [4.941, 5.082, 6.252], [10.018, 9.313, 10.11], [10.035, 4.465, 7.482], [1.264, 8.725, 8.211], [8.048, 9.364, 7.746], [1.68, 3.224, 8.279], [7.469, 8.053, 8.546], [3.724, 9.989, 12.597], [3.58, 7.289, 9.458], [2.143, 9.61, 12.393], [6.226, 5.941, 5.736], [8.746, 0.332, 5.616], [5.24, 4.346, 9.17], [3.957, 6.428, 10.791], [8.416, 2.32, 7.39], [8.54, 1.323, 11.13], [4.127, 3.185, 9.348], [5.539, 1.998, 6.166], [4.389, 0.881, 5.895], [0.279, 5.729, 12.437], [0.738, 7.136, 10.228], [8.237, 2.417, 12.255], [3.386, 0.126, 6.937], [2.209, 1.923, 10.558], [0.497, 4.7, 9.969], [2.026, 5.938, 6.1], [7.637, 1.418, 9.791], [4.92, 9.058, 11.904], [6.74, 3.74, 9.049], [6.88, 1.986, 5.243], [7.811, 8.13, 5.478], [4.512, 8.522, 8.924], [0.859, 4.606, 8.396], [10.097, 1.425, 10.627], [0.911, 1.713, 11.51], [1.22, 8.806, 6.59], [1.047, 5.801, 11.004], [5.091, 5.319, 10.47], [9.922, 4.499, 5.853], [8.8, 5.603, 5.457], [1.813, 5.718, 7.701], [5.887, 7.891, 8.405], [9.675, 6.694, 13.267], [0.616, 3.028, 12.373], [6.137, 9.142, 12.887], [4.932, 5.23, 7.856], [3.539, 5.602, 5.634], [2.031, 9.289, 10.78], [1.264, 0.498, 12.59], [0.9, 5.006, 5.336], [4.9, 9.391, 10.277], [0.939, 8.658, 9.775], [7.81, 8.076, 10.135], [9.272, 8.017, 12.399], [4.967, 3.49, 5.942], [1.839, 7.519, 5.847], [1.764, 8.455, 13.425], [8.409, 1.913, 5.819], [7.998, 6.759, 7.694], [3.024, 1.074, 8.18], [6.147, 5.309, 22.242], [7.258, 3.559, 21.951], [4.469, 0.069, 19.603], [9.98, 0.057, 21.754], [3.349, 1.83, 19.936], [7.589, 1.81, 23.765], [8.563, 5.284, 19.93], [4.78, 1.807, 23.717], [9.979, 3.552, 21.75], [3.482, 0.056, 23.34], [4.447, 7.433, 11.952], [2.01, 0.056, 21.948], [7.26, 0.061, 21.952], [1.82, 9.044, 18.292], [0.895, 1.806, 22.231], [5.892, 5.237, 20.028], [0.897, 8.806, 22.233], [2.338, 8.807, 23.763], [2.338, 1.809, 23.756], [8.734, 3.556, 23.338], [0.897, 5.305, 22.232], [9.711, 3.574, 19.67], [5.87, 1.78, 20.114], [3.797, 6.22, 17.8], [6.148, 8.811, 22.24], [3.444, 8.674, 19.45], [7.078, 9.037, 18.127], [10.313, 7.052, 14.702], [4.731, 0.059, 21.757], [1.984, 5.3, 18.45], [4.452, 4.678, 16.437], [8.734, 0.059, 23.34], [7.591, 5.308, 23.768], [9.745, 0.075, 19.6], [10.032, 1.807, 23.71], [4.781, 5.308, 23.716], [2.009, 7.056, 21.95], [6.144, 1.81, 22.241], [8.38, 3.469, 17.974], [0.544, 3.661, 18.077], [3.483, 7.056, 23.342], [3.48, 3.556, 23.34], [9.802, 6.918, 19.537], [9.977, 7.055, 21.75], [4.781, 8.806, 23.713], [3.095, 0.251, 17.972], [2.338, 5.306, 23.762], [8.344, 0.289, 17.998], [6.31, 7.133, 18.332], [8.737, 7.057, 23.341], [7.591, 8.813, 23.767], [0.586, 1.812, 20.065], [4.442, 3.572, 19.697], [3.326, 5.306, 20.038], [4.73, 7.057, 21.757], [10.032, 5.305, 23.706], [4.73, 3.557, 21.758], [2.01, 3.558, 21.945], [10.033, 8.802, 23.709], [5.876, 8.967, 20.052], [0.99, 7.124, 18.383], [0.52, 0.138, 18.012], [5.785, 0.237, 17.989], [4.666, 6.966, 19.576], [3.755, 5.95, 14.967], [7.259, 7.06, 21.957], [7.164, 1.874, 18.55], [7.192, 5.246, 18.246], [1.482, 5.408, 16.304], [8.719, 8.653, 19.296], [8.564, 1.84, 19.99], [7.375, 8.804, 16.212], [4.406, 0.47, 15.626], [0.629, 8.987, 20.084], [1.905, 8.695, 16.308], [0.619, 5.238, 20.091], [1.96, 7.166, 15.132], [2.34, 3.938, 13.934], [6.34, 7.057, 14.391], [9.352, 3.787, 13.118], [8.441, 5.663, 13.362], [3.153, 3.594, 18.009], [9.714, 9.593, 15.606], [4.122, 2.97, 15.414], [10.004, 3.622, 14.918], [8.306, 10.315, 11.708], [5.783, 3.48, 18.122], [1.911, 1.881, 18.526], [9.011, 6.146, 17.642], [10.091, 4.743, 16.498]]}, "structure_after_r2SCAN": {"cell_angstrom": [10.5, 10.5, 29.0], "elements": "Si O Si Si Si O O O O Si O O Si O O O O O Si O O Si O O Si Si O Si O Si O O O O Si O O Si O Si O O O Si Si O Si Si Si O Si O O O Si O O O O O O O O Si O O O O O Si O O Hf O Hf O O O O O O Hf O O O Hf Hf O Hf O O Hf Hf Hf O O Hf O Hf O O Hf Hf Hf O Hf O O O Hf O O Hf Hf Hf O O O O O O Hf O O Hf O O O O O O O O O O Hf O O Hf Hf O O O O Ba O O O Sc Ba Ba Sc O O Ba O O O O Sc O Sc", "tags": "000010011100010000011100110110011101101110000110110000111001101111001000221212122212212122222111211121122122221122122121122111222221111112111111111111111111111111", "positions_angstrom": [[8.664, 9.329, 6.226], [10.185, 8.838, 6.165], [7.684, 6.596, 6.079], [7.259, 2.282, 8.505], [8.808, 8.944, 11.072], [2.057, 10.131, 6.147], [5.978, 1.662, 7.712], [2.69, 5.656, 11.332], [6.561, 5.519, 15.935], [2.773, 2.362, 9.093], [9.453, 3.037, 5.232], [3.985, 9.291, 7.622], [4.941, 5.082, 6.252], [9.972, 9.331, 10.026], [10.035, 4.465, 7.482], [1.264, 8.725, 8.211], [8.048, 9.364, 7.746], [1.68, 3.224, 8.279], [7.469, 8.053, 8.546], [3.613, 10.076, 12.515], [3.587, 7.306, 9.472], [2.055, 9.684, 12.261], [6.226, 5.941, 5.736], [8.746, 0.332, 5.616], [5.249, 4.362, 9.177], [4.013, 6.477, 10.811], [8.416, 2.32, 7.39], [8.533, 1.344, 11.107], [4.128, 3.208, 9.362], [5.539, 1.998, 6.166], [4.389, 0.881, 5.895], [0.319, 5.769, 12.408], [0.792, 7.212, 10.274], [8.224, 2.423, 12.234], [3.386, 0.126, 6.937], [2.209, 1.917, 10.54], [0.528, 4.772, 9.96], [2.026, 5.938, 6.1], [7.608, 1.401, 9.781], [4.858, 9.215, 11.832], [6.745, 3.743, 9.046], [6.88, 1.986, 5.243], [7.811, 8.13, 5.478], [4.512, 8.522, 8.924], [0.859, 4.606, 8.396], [10.071, 1.474, 10.55], [0.876, 1.766, 11.449], [1.22, 8.806, 6.59], [1.109, 5.855, 11.0], [5.145, 5.37, 10.459], [9.922, 4.499, 5.853], [8.8, 5.603, 5.457], [1.813, 5.718, 7.701], [5.887, 7.891, 8.405], [9.709, 6.743, 13.202], [0.615, 3.103, 12.265], [6.035, 9.502, 12.823], [4.932, 5.23, 7.856], [3.539, 5.602, 5.634], [2.003, 9.479, 10.636], [1.146, 0.536, 12.543], [0.9, 5.006, 5.336], [4.867, 9.486, 10.209], [0.915, 8.71, 9.75], [7.782, 8.092, 10.139], [9.273, 8.071, 12.358], [4.967, 3.49, 5.942], [1.839, 7.519, 5.847], [1.648, 8.411, 13.109], [8.409, 1.913, 5.819], [7.998, 6.759, 7.694], [3.024, 1.074, 8.18], [6.317, 5.681, 21.772], [7.429, 3.931, 21.481], [4.643, 0.439, 19.143], [10.15, 0.428, 21.284], [3.508, 2.188, 19.481], [7.759, 2.182, 23.295], [8.744, 5.654, 19.506], [4.95, 2.178, 23.247], [10.149, 3.924, 21.28], [3.653, 0.428, 22.87], [4.529, 7.553, 11.902], [2.181, 0.427, 21.478], [7.43, 0.433, 21.482], [2.033, 9.393, 17.806], [1.065, 2.178, 21.761], [6.059, 5.606, 19.578], [1.067, 9.178, 21.763], [2.508, 9.179, 23.293], [2.508, 2.181, 23.286], [8.905, 3.928, 22.868], [1.067, 5.677, 21.762], [9.882, 3.94, 19.222], [6.043, 2.149, 19.648], [3.97, 6.538, 17.326], [6.318, 9.182, 21.77], [3.627, 9.02, 18.991], [7.235, 9.408, 17.731], [10.313, 7.101, 14.638], [4.901, 0.431, 21.287], [2.15, 5.637, 18.002], [4.705, 4.856, 16.04], [8.904, 0.43, 22.87], [7.761, 5.679, 23.298], [9.943, 0.439, 19.122], [10.202, 2.179, 23.24], [4.951, 5.68, 23.246], [2.179, 7.428, 21.48], [6.314, 2.181, 21.771], [8.551, 3.874, 17.532], [0.707, 4.024, 17.654], [3.653, 7.427, 22.872], [3.651, 3.928, 22.87], [9.997, 7.3, 19.089], [10.148, 7.427, 21.28], [4.951, 9.178, 23.243], [3.287, 0.593, 17.523], [2.508, 5.678, 23.292], [8.53, 0.651, 17.532], [6.45, 7.502, 17.864], [8.907, 7.428, 22.871], [7.761, 9.184, 23.297], [0.76, 2.153, 19.584], [4.603, 3.911, 19.256], [3.493, 5.65, 19.581], [4.9, 7.428, 21.287], [10.203, 5.676, 23.236], [4.9, 3.928, 21.288], [2.18, 3.93, 21.475], [10.203, 9.173, 23.239], [6.058, 9.35, 19.581], [1.162, 7.471, 17.875], [0.701, 0.456, 17.504], [5.975, 0.61, 17.551], [4.807, 7.308, 19.1], [3.898, 6.086, 14.581], [7.429, 7.432, 21.487], [7.353, 2.246, 18.092], [7.356, 5.633, 17.865], [1.616, 5.636, 15.899], [8.899, 9.03, 18.848], [8.737, 2.203, 19.523], [7.409, 9.222, 15.779], [4.883, 0.595, 15.092], [0.813, 9.339, 19.599], [2.231, 8.978, 15.845], [0.794, 5.62, 19.628], [2.169, 7.306, 14.853], [2.333, 3.956, 13.92], [6.459, 7.311, 14.162], [9.347, 3.878, 12.988], [8.456, 5.736, 13.228], [3.32, 3.924, 17.535], [9.853, 9.833, 15.229], [4.444, 3.15, 15.033], [10.082, 3.785, 14.73], [8.342, 10.342, 11.702], [5.945, 3.838, 17.697], [2.092, 2.218, 18.048], [9.137, 6.584, 17.254], [10.158, 5.158, 16.115]]}, "run_times": ["melt and quench of 2 cells with the learned potential PET-MAD, 64 runs (162 atoms): 1,989 to 7,762 s each on 4 vCPUs (AMD EPYC, Intel Xeon).", "r²SCAN relaxation, 128 runs (162 atoms): 109 to 644 s each on 16 vCPUs (AMD EPYC, Intel Xeon).", "HSE06 single point, 4 runs (162 atoms): 524 to 730 s each on 16 vCPUs (AMD EPYC)."]}